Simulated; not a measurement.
{"formula": "HgCd2Se2S", "space_group": "Cmc2_1", "property": "phonon spectrum", "method": {"name": "harmonic phonons by finite displacements in r²SCAN+rVV10", "program": "The DFT code for the forces and phonopy 4.13 for the dynamical matrices, with our own scripts for the force constants, their interpolation and the sums", "known_error": "In our tests of r²SCAN on insulators without moments, the highest optical frequency at Γ, without any longitudinal shift, was typically 1.3% from the measured one (91 crystals) and the entropy at 298 K 1.2% (62), with nine in ten within about 6 and 4%, but one soft polar mode was 30% too low. Those tests had phonopy's usual interpolation, and not this one, which hasn't been tested against measurement. It's least sure for the softest sound waves, which it can make too stiff or too soft, and so for the displacements, above all in layers, chains or molecules."}, "notes": ["The force constants are from frozen waves at 6 distinct wavevectors, on a superlattice that is at least 13 Å across.", "The LO–TO splitting is from Born charges and ε∞ found by perturbation theory with r²SCAN.", "The optical frequencies at Γ are without the shift of the longitudinal modes.", "The sums over the modes are given whether or not the crystal survives to each temperature, and leave out anharmonicity and thermal expansion.", "An instability between the calculated wavevectors could be missed, as could a weak one to a uniform strain.", "The Debye temperature is that of a Debye spectrum with the same mean frequency, and can lie far from the usual one, which rests on the sound waves.", "Wavevectors q are in the reciprocal axes of the conventional cell.", "The values leave out spin–orbit coupling.", "The remaining notes are on the crystal's structure and ground state.", "Without spin–orbit coupling, a narrow gap in r²SCAN+rVV10 of a compound of Sb, Te, Hg or Tl can be too wide as well as too narrow."], "values": {"has_imaginary_modes": false, "highest_frequency_cm-1": 290, "optical_frequencies_at_gamma_cm-1": [25, 25, 38, 38, 43, 47, 48, 49, 52, 55, 106, 110, 110, 116, 116, 159, 159, 159, 165, 170, 173, 176, 181, 185, 186, 187, 188, 239, 246, 267, 270, 271, 276], "highest_longitudinal_frequency_at_gamma_cm-1": 290, "frequencies_at_zone_boundary_cm-1": {"q = (0, 0, 1/2)": [20, 20, 22, 22, 27, 27, 31, 31, 50, 50, 51, 51, 80, 80, 118, 118, 120, 120, 160, 160, 164, 164, 178, 178, 182, 182, 183, 183, 190, 190, 251, 251, 267, 267, 272, 272], "q = (1/2, 1/2, 0)": [24, 27, 28, 28, 31, 33, 41, 44, 45, 45, 52, 55, 75, 81, 108, 114, 114, 120, 160, 162, 164, 173, 175, 177, 178, 180, 185, 187, 189, 190, 238, 254, 268, 272, 274, 277], "q = (1, 0, 0)": [24, 27, 28, 30, 31, 35, 37, 42, 44, 48, 51, 54, 80, 82, 101, 114, 115, 121, 159, 163, 169, 170, 173, 176, 179, 184, 184, 185, 185, 194, 239, 245, 266, 271, 272, 286], "q = (1, 0, 1/2)": [24, 24, 27, 27, 35, 35, 41, 41, 42, 42, 45, 45, 101, 101, 101, 101, 120, 120, 161, 161, 173, 173, 179, 179, 180, 180, 184, 184, 187, 187, 249, 249, 264, 264, 275, 275], "q = (1/2, 1/2, 1/2)": [25, 25, 27, 27, 35, 35, 40, 40, 42, 42, 48, 48, 93, 93, 107, 107, 121, 121, 163, 163, 170, 170, 179, 179, 180, 180, 184, 184, 189, 189, 247, 247, 268, 268, 273, 273]}, "dispersion_cm-1": {"(ζ, 0, 0)": {"ζ = 0": [0, 0, 0, 25, 25, 37, 38, 46, 47, 48, 49, 52, 55, 106, 110, 111, 116, 116, 159, 159, 165, 170, 172, 176, 181, 185, 186, 187, 188, 189, 239, 246, 267, 270, 271, 290], "ζ = 1/2*": [18, 19, 29, 31, 35, 36, 37, 44, 44, 49, 50, 50, 54, 101, 103, 112, 118, 119, 161, 162, 166, 171, 172, 177, 180, 183, 184, 186, 187, 193, 239, 246, 266, 271, 271, 288], "ζ = 1": [24, 27, 28, 30, 31, 35, 37, 42, 44, 48, 51, 54, 80, 82, 101, 114, 115, 121, 159, 163, 169, 170, 173, 176, 179, 184, 184, 185, 185, 194, 239, 245, 266, 271, 272, 286]}, "(0, ζ, 0)": {"ζ = 0": [0, 0, 0, 25, 25, 38, 38, 43, 47, 48, 49, 52, 55, 106, 110, 110, 116, 117, 159, 159, 159, 170, 173, 176, 178, 185, 185, 187, 188, 196, 239, 261, 267, 270, 273, 276], "ζ = 1/2*": [22, 26, 27, 28, 32, 35, 37, 40, 43, 46, 53, 55, 70, 96, 98, 114, 117, 120, 161, 162, 163, 175, 175, 176, 177, 181, 183, 189, 189, 190, 238, 255, 269, 272, 273, 276], "ζ = 1": [24, 27, 28, 30, 31, 35, 37, 42, 44, 48, 51, 54, 80, 82, 101, 114, 115, 121, 159, 163, 169, 170, 173, 176, 179, 184, 184, 185, 185, 194, 239, 245, 266, 271, 272, 286]}, "(0, 0, ζ)": {"ζ = 0": [0, 0, 0, 25, 25, 37, 39, 43, 47, 48, 49, 52, 55, 106, 110, 110, 116, 116, 159, 159, 165, 165, 173, 176, 181, 185, 186, 186, 188, 195, 246, 258, 268, 270, 271, 276], "ζ = 1/4*": [14, 14, 24, 25, 31, 33, 39, 40, 45, 49, 49, 49, 53, 101, 114, 115, 117, 118, 160, 160, 164, 164, 174, 178, 182, 183, 185, 186, 187, 194, 247, 256, 267, 269, 271, 274], "ζ = 1/2": [20, 20, 22, 22, 27, 27, 31, 31, 50, 50, 51, 51, 80, 80, 118, 118, 120, 120, 160, 160, 164, 164, 178, 178, 182, 182, 183, 183, 190, 190, 251, 251, 267, 267, 272, 272]}}, "density_of_states": {"bin_width_cm-1": 20, "percent_of_modes": [1, 20, 14, 1, 3, 10, 2, 0, 18, 15, 0, 1, 5, 10, 1]}, "mean_frequency_cm-1": 132, "mean_frequency_by_element_cm-1": {"Hg": 57, "Cd": 99, "Se": 148, "S": 244}, "debye_temperature_of_the_mean_frequency_K": 254, "widest_gap_cm-1": 42, "branch_groups": [{"branches": 18, "range_cm-1": [0, 122], "kinetic_energy_percent": {"Cd": 50, "Hg": 31, "Se": 16}}, {"branches": 12, "range_cm-1": [159, 196], "kinetic_energy_percent": {"Se": 75, "Cd": 22}}, {"branches": 6, "range_cm-1": [238, 290], "kinetic_energy_percent": {"S": 90}}], "zero_point_energy_meV_per_atom": 24.6, "vibrational_free_energy_meV_per_atom": {"50 K": 22, "100 K": 15, "200 K": -14, "298 K": -54, "600 K": -220, "1000 K": -500}, "vibrational_entropy_J_per_K_mol_atoms": {"50 K": 10.0, "100 K": 20.1, "200 K": 34.3, "298 K": 43.6, "600 K": 60.6, "1000 K": 73.3}, "isochoric_heat_capacity_J_per_K_mol_atoms": {"50 K": 11.1, "100 K": 18.0, "200 K": 22.6, "298 K": 23.8, "600 K": 24.7, "1000 K": 24.8}, "isochoric_specific_heat_at_298_K_J_per_g_K": 0.232, "mean_on_site_force_constant_N_per_m": {"Hg": 68, "Cd": 90, "Se": 116, "S": 120}, "rms_displacement_along_one_axis_at_298_K_Å": {"Hg": 0.186, "Cd": 0.154, "Se": 0.137, "S": 0.135}, "rms_displacement_along_one_axis_at_0_K_Å": {"Hg": 0.048, "Cd": 0.049, "Se": 0.047, "S": 0.054}, "rms_displacement_by_axis_at_298_K_Å": {"Hg": {"a": 0.189, "b": 0.184, "c": 0.184}, "Cd": {"a": 0.15, "b": 0.153, "c": 0.158}, "Se": {"a": 0.14, "b": 0.135, "c": 0.135}, "S": {"a": 0.128, "b": 0.136, "c": 0.141}}}, "structure": {"cell": {"a": 12.792, "b": 7.381, "c": 6.971}, "sites": [["Hg", "4a", 0, 0.1589, 0], ["Cd", "8b", 0.162, 0.328, 0.4823], ["Se", "8b", 0.166, 0.3331, 0.8616], ["S", "4a", 0, 0.1644, 0.3664]], "relaxed_in": "r²SCAN+rVV10", "starting_structure": "a calculated one from the Alexandria database"}, "ground_state": {"method": "r²SCAN+rVV10", "program": "dft", "energy_above_hull_meV_per_atom": 29, "magnetic_order": "none"}, "notes_on_the_results": {"notes": ["For the interpolation, each force constant, apart from the dipoles' part, which is summed by Ewald's method, is shared among its pair's periodic images, with weights that fall as the seventh power of their distance, and the shares are then adjusted to meet Born and Huang's conditions of rotational invariance and zero stress. That leaves the modes at the superlattice's own wavevectors as they were calculated.", "The zone's boundary is listed only where a wave doubles the cell. The softest mode there has 70% of its kinetic energy on Hg, 14% on Cd and 13% on Se. Hg moves furthest.", "The dispersion's lines are in the reciprocal axes of the conventional cell, and run from Γ up to the wave that doubles the primitive cell. A point with * is interpolated, which is least sure for the lowest branches, and can make a real mode imaginary, or an imaginary one real. At ζ = 0 the longitudinal modes have their shift for that direction."]}, "run_times": {"this_property": ["r²SCAN+rVV10 single point, 87 runs: from 28 s (12 atoms, 6×6×6 k-mesh) to 3.4 min (24 atoms, 108 k-points) on 16 vCPUs, summing to 1.9 h.", "r²SCAN DFPT permittivity and Born charges with their ground state (12 atoms, 120 k-points, further k-points of its own for the field's response): 2.1 min on 16 vCPUs (AMD EPYC).", "phonopy, phonon spectrum and thermal properties from given force constants (12 atoms): 7 s on 4 vCPUs (Intel Xeon).", "phonopy, phonon spectrum and thermal properties from given force constants (12 atoms): 16 s on 1 vCPU (Intel Xeon).", "phonopy, phonon density of states from given force constants (12 atoms): 5 s on 1 vCPU (Intel Xeon).", "phonopy, phonon dispersion from given force constants (12 atoms): 1 s on 1 vCPU (Intel Xeon).", "Together these used 31 vCPU-hours."]}}